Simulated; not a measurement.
{"formula": "Ta2Be", "space_group": "I4/mcm", "property": "Bader charges", "method": {"name": "r²SCAN, with Bader's analysis of the density", "program": "our DFT code", "known_error": "In our tests on over 100 crystals, our DFT code's and VASP's mean charges of an element differed by 0.01 e in the median, and by about 0.3 e at most, in perchlorates, where our DFT code's match a calculation with all the electrons."}, "notes": ["A Bader charge is not an oxidation state: in a salt it's usually smaller, and in an alloy it also counts how the atoms share the space.", "Our own script averages the atoms' charges, and gives any maximum of the density on a bond between two like atoms of a non-metal or metalloid to those atoms.", "Electrons between the atoms, as in an electride, count as an atom's unless the density has a maximum there.", "The values leave out spin–orbit coupling."], "values": {"mean_charges_e": {"Ta": 0.2, "Be": -0.4}, "mean_basin_volumes_Å3": {"Ta": 17.5, "Be": 9.2}}, "structure": {"cell": {"a": 6.012, "c": 4.896}, "sites": [["Ta", "8h", 0.1601, 0.6601, 0], ["Be", "4a", 0, 0, 0.25]], "relaxed_in": "r²SCAN", "starting_structure": "a calculated one from the Materials Project"}, "ground_state": {"method": "r²SCAN", "program": "our DFT code", "energy_above_hull_meV_per_atom": 0, "magnetic_order": "none"}, "run_times": {"this_property": ["Our DFT code, r²SCAN single point with Bader charges (6 atoms, 10×10×10 k-mesh): 25 s on 4 vCPUs (AMD EPYC)."]}}